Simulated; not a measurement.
{"formula": "Ba4In6O13", "space_group": "Iba2", "property": "phonon spectrum", "method": {"name": "harmonic phonons by finite displacements in r²SCAN", "program": "The DFT code for the forces and phonopy 4.13 for the interpolation, with our own scripts for the force constants and sums", "known_error": "In our tests of r²SCAN on insulators without moments, the highest optical frequency at Γ, without any longitudinal shift, was typically 1.3% from the measured one (91 crystals) and the entropy at 298 K 1.2% (62), with nine in ten within about 6 and 4%, but one soft polar mode was 30% too low."}, "notes": ["The force constants are from frozen waves at 5 distinct wavevectors, on a superlattice that is at least 11 Å across.", "The LO–TO splitting is from Born charges and ε∞ found by perturbation theory with r²SCAN.", "The optical frequencies at Γ are without the shift of the longitudinal modes.", "The sums over the modes are given whether or not the crystal survives to each temperature, and leave out anharmonicity and thermal expansion.", "An instability between the calculated wavevectors could be missed, as could a weak one to a uniform strain.", "The Debye temperature is that of a Debye spectrum with the same mean frequency, and can lie far from the usual one, which rests on the sound waves.", "The dispersion's lines are in the reciprocal axes of the conventional cell, and run from Γ up to the wave that doubles the primitive cell. A point with * is interpolated, which is least sure for the lowest branches, and can make a real mode imaginary. At ζ = 0 the longitudinal modes have their shift for that direction. Only the lowest and the highest modes are listed, and … stands for the rest.", "Wavevectors q are in the reciprocal axes of the conventional cell. After ≡ comes the shortest equivalent one.", "The remaining notes are on the crystal's structure and ground state.", "The gap of an oxide of Zn, Cd, In or tetravalent Sn in r²SCAN is often half the real one."], "structure": {"cell": {"a": 11.88, "b": 21.009, "c": 5.822}, "sites": [["Ba", "8c", 0.1234, 0.3362, 0], ["Ba", "8c", 0.1313, 0.1559, 0.007], ["In", "8c", 0.1061, 0.4523, 0.5023], ["In", "8c", 0.124, 0.2471, 0.5014], ["In", "8c", 0.1284, 0.0368, 0.5635], ["O", "4a", 0, 0, 0.2895], ["O", "8c", 0.0035, 0.2404, 0.7581], ["O", "8c", 0.0774, 0.4545, 0.8696], ["O", "8c", 0.117, 0.3547, 0.4813], ["O", "8c", 0.1322, 0.1319, 0.4981], ["O", "8c", 0.2195, 0.0351, 0.8968], ["O", "8c", 0.2492, 0.2472, 0.2497]], "relaxed_in": "r²SCAN", "starting_structure": "a calculated one from the Materials Project"}, "values": {"has_imaginary_modes": false, "highest_frequency_cm-1": 731, "optical_frequencies_at_gamma_cm-1": [53, 54, 62, 66, 67, 69, 71, 73, 77, 78, 81, 83, 85, 86, 88, 91, 92, 92, 92, 95, 100, 101, 105, 106, 109, 114, 115, 116, 116, 116, 120, 121, 124, 124, 132, 133, 134, 136, 137, 142, 146, 148, 150, 152, 153, 155, 159, 162, 165, 166, 168, 173, 174, 176, 178, 178, 181, 183, 185, 185, 187, 191, 192, 196, 197, 199, 199, 205, 206, 214, 219, 220, 227, 228, 231, 231, 235, 238, 241, 242, 249, 254, 257, 259, 263, 272, 273, 274, 275, 276, 284, 298, 316, 324, 331, 336, 345, 352, 357, 363, 363, 377, 381, 392, 403, 416, 416, 444, 460, 461, 473, 481, 488, 506, 510, 522, 526, 530, 536, 544, 550, 552, 566, 574, 577, 578, 588, 594, 595, 616, 644, 651, 710, 727, 730], "highest_longitudinal_frequency_at_gamma_cm-1": 731, "frequencies_at_zone_boundary_cm-1": {"q = (0, 0, 1) ≡ (0, 1, 0)": [35, 38, 46, 47, 48, 60, 60, 65, 70, 75, 76, 79, 79, 80, 80, 82, 85, 91, 92, 93, 94, 94, 95, 101, 103, 103, 105, 107, 107, 110, 116, 117, 117, 120, 120, 126, 127, 130, 131, 132, 135, 137, 141, 145, 148, 152, 152, 153, 158, 164, 164, 165, 168, 170, 171, 173, 174, 176, 177, 179, 179, 182, 190, 191, 192, 192, 195, 196, 199, 201, 201, 205, 213, 216, 224, 226, 227, 231, 233, 241, 242, 242, 248, 251, 255, 257, 262, 266, 266, 269, 273, 274, 283, 305, 313, 313, 325, 329, 340, 342, 354, 357, 374, 382, 385, 388, 400, 402, 418, 419, 447, 458, 461, 472, 480, 485, 510, 517, 521, 532, 537, 539, 542, 550, 565, 573, 577, 578, 587, 592, 596, 613, 618, 644, 651, 710, 727, 730], "q = (1/2, 1/2, 0)": [36, 40, 41, 44, 54, 64, 66, 67, 70, 71, 73, 76, 78, 82, 82, 85, 86, 89, 89, 91, 91, 96, 98, 99, 99, 104, 105, 110, 111, 113, 118, 118, 121, 121, 125, 125, 126, 130, 137, 137, 142, 143, 145, 145, 146, 150, 151, 154, 157, 158, 161, 165, 166, 166, 168, 172, 175, 176, 176, 179, 181, 183, 185, 189, 190, 190, 199, 199, 201, 202, 205, 211, 213, 215, 222, 225, 228, 228, 236, 239, 239, 242, 253, 258, 260, 260, 262, 262, 267, 272, 273, 286, 289, 291, 306, 309, 316, 331, 339, 343, 354, 364, 370, 382, 386, 396, 396, 406, 416, 420, 452, 464, 467, 471, 499, 500, 503, 504, 522, 523, 531, 533, 541, 544, 552, 559, 575, 580, 581, 593, 594, 610, 627, 627, 695, 696, 730, 730], "q = (0, 1/2, 1/2)": [53, 53, 56, 56, 63, 63, 70, 70, 75, 75, 78, 78, 81, 81, 84, 84, 88, 88, 92, 92, 96, 96, 100, 100, 103, 103, 109, 109, 110, 110, 113, 113, 116, 116, 124, 124, 129, 129, 136, 136, 140, 140, 144, 144, 147, 147, 155, 155, 157, 157, 165, 165, 170, 170, 177, 177, 181, 181, 184, 184, 192, 192, 198, 198, 204, 204, 205, 205, 207, 207, 218, 218, 226, 226, 235, 235, 238, 238, 243, 243, 245, 245, 247, 247, 260, 260, 266, 266, 269, 269, 285, 285, 316, 316, 328, 328, 340, 340, 355, 355, 359, 359, 374, 374, 398, 398, 410, 410, 428, 428, 454, 454, 461, 461, 483, 483, 509, 509, 533, 533, 536, 536, 559, 559, 568, 568, 581, 581, 584, 584, 590, 590, 647, 647, 684, 684, 716, 716], "q = (1/2, 0, 1/2)": [54, 54, 56, 56, 70, 70, 71, 71, 73, 73, 77, 77, 82, 82, 83, 83, 85, 85, 90, 90, 96, 96, 100, 100, 102, 102, 104, 104, 112, 112, 115, 115, 120, 120, 127, 127, 132, 132, 133, 133, 138, 138, 147, 147, 151, 151, 155, 155, 158, 158, 162, 162, 171, 171, 176, 176, 184, 184, 188, 188, 192, 192, 195, 195, 204, 204, 206, 206, 213, 213, 216, 216, 222, 222, 228, 228, 236, 236, 240, 240, 245, 245, 252, 252, 262, 262, 265, 265, 272, 272, 286, 286, 313, 313, 328, 328, 336, 336, 353, 353, 361, 361, 376, 376, 403, 403, 421, 421, 426, 426, 438, 438, 467, 467, 478, 478, 517, 517, 525, 525, 538, 538, 563, 563, 567, 567, 575, 575, 591, 591, 614, 614, 615, 615, 704, 704, 704, 704]}, "dispersion_cm-1": {"(ζ, 0, 0)": {"ζ = 0": [0, 0, 0, 53, 56, 61, 66, 68, 69, 71, 73, 77, 78, 81, 83, 85, 86, "…", 644, 683, 710, 727, 731], "ζ = 1/2*": [35, 37, 46, 51, 54, 55, 65, 68, 69, 70, 75, 76, 78, 80, 81, "…", 627, 694, 698, 729, 730], "ζ = 1": [35, 38, 46, 47, 48, 60, 60, 65, 70, 75, 76, 79, 79, 80, 80, 82, "…", 644, 651, 710, 727, 730]}, "(0, ζ, 0)": {"ζ = 0": [0, 0, 0, 53, 54, 61, 67, 67, 69, 71, 73, 77, 78, 81, 83, 85, 86, "…", 644, 651, 710, 727, 730], "ζ = 1/2*": [22, 22, 38, 52, 53, 58, 64, 64, 67, 71, 74, 75, 79, 81, 82, "…", 644, 651, 710, 727, 730], "ζ = 1": [35, 38, 46, 47, 48, 60, 60, 65, 70, 75, 76, 79, 79, 80, 80, 82, "…", 644, 651, 710, 727, 730]}, "(0, 0, ζ)": {"ζ = 0": [0, 0, 0, 53, 54, 62, 66, 67, 71, 71, 73, 77, 78, 81, 83, 85, 86, "…", 651, 676, 710, 727, 730], "ζ = 1/2*": [52, 55, 55, 58, 60, 65, 69, 69, 74, 75, 77, 78, 81, 82, 83, 85, "…", 591, 647, 647, 684, 684, 716, 716], "ζ = 1": [35, 38, 46, 47, 48, 60, 60, 65, 70, 75, 76, 79, 79, 80, 80, 82, "…", 644, 651, 710, 727, 730]}}, "density_of_states": {"bin_width_cm-1": 40, "percent_of_modes": [1, 9, 15, 12, 12, 9, 8, 3, 4, 4, 3, 3, 2, 5, 5, 1, 1, 2, 1]}, "mean_frequency_cm-1": 265, "mean_frequency_by_element_cm-1": {"Ba": 105, "In": 170, "O": 359}, "debye_temperature_of_the_mean_frequency_K": 509, "widest_gap_cm-1": 0, "zero_point_energy_meV_per_atom": 49.4, "vibrational_free_energy_meV_per_atom": {"50 K": 49, "100 K": 46, "200 K": 32, "298 K": 8, "600 K": -103, "1000 K": -307}, "vibrational_entropy_J_per_K_mol_atoms": {"50 K": 2.6, "100 K": 8.4, "200 K": 18.9, "298 K": 26.8, "600 K": 42.6, "1000 K": 55.0}, "isochoric_heat_capacity_J_per_K_mol_atoms": {"50 K": 5.3, "100 K": 11.7, "200 K": 18.2, "298 K": 21.1, "600 K": 23.8, "1000 K": 24.5}, "isochoric_specific_heat_at_298_K_J_per_g_K": 0.336, "mean_on_site_force_constant_N_per_m": {"Ba": 106, "In": 270, "O": 149}, "rms_displacement_along_one_axis_at_298_K_Å": {"Ba": 0.087, "In": 0.075, "O": 0.101}, "rms_displacement_along_one_axis_at_0_K_Å": {"Ba": 0.037, "In": 0.034, "O": 0.063}, "rms_displacement_by_axis_at_298_K_Å": {"Ba": {"a": 0.094, "b": 0.079, "c": 0.087}, "In": {"a": 0.073, "b": 0.08, "c": 0.072}, "O": {"a": 0.104, "b": 0.098, "c": 0.1}}}, "ground_state": {"method": "r²SCAN", "program": "dft", "energy_above_hull_meV_per_atom": 32, "magnetic_order": "none"}, "notes_on_the_results": {"notes": ["The zone's boundary is listed only where a wave doubles the cell. The softest mode there has 68% of its kinetic energy on Ba and 24% on In, and moves the atoms mostly along a. Ba moves furthest.", "The spectrum has no gap wider than 6 cm⁻¹."]}, "run_times": {"this_property": ["r²SCAN single point, 314 runs: from 40 s (46 atoms, 96 k-points) to 3.9 min (92 atoms, 48 k-points) on 16 vCPUs (AMD EPYC), summing to 13 h.", "r²SCAN DFPT permittivity and Born charges with their ground state (46 atoms, 40 k-points, 80-point k-mesh for the density and further k-points of its own for the field's response): 12 min on 16 vCPUs (AMD EPYC).", "phonopy, phonon spectrum and thermal properties from given force constants (46 atoms): 20 s on 4 vCPUs (AMD EPYC).", "phonopy, phonon density of states from given force constants (46 atoms): 8 s on 4 vCPUs (AMD EPYC).", "phonopy, phonon dispersion from given force constants (46 atoms): 2 s on 4 vCPUs (AMD EPYC).", "Together these used 206 vCPU-hours."]}}